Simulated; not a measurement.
{"formula": "NiC2O4", "space_group": "P2_1/c", "property": "effective masses", "method": {"name": "r²SCAN+U without spin–orbit coupling or phonons, as the bare bands' conductivity masses, averaged over each edge's carriers at 300 K", "program": "The DFT code and BoltzTraP2 26.3.1"}, "notes": ["A carrier's mass is the harmonic mean over directions.", "The distance to the next band is the least at one k-point, among the states within 0.1 eV of the edge.", "The moments are held in their order, which a real crystal may have lost at 300 K. Another order, even of nearly the same energy, can halve or double a heavy mass.", "These masses can depend strongly on the U, and with the same U two codes differed by a quarter in one of our tests. Real carriers in such a crystal may hop as small polarons, which are left out.", "The remaining notes are on the crystal's structure and ground state.", "In our tests on oxides of divalent Mn or Ni, the gap in r²SCAN with a U was mostly too narrow, by up to 1.8 eV.", "r²SCAN+U can choose the wrong magnetic order, or give one to a crystal that really has none."], "caution": "Some of these results are doubtful; see the notes after them.", "values": {"electron_mass_mₑ": 3.2, "electron_masses_by_direction_mₑ": {"at 12° from c": 2.0, "along b": 3.2, "at 12° from the normal to the bc plane": 7.7}, "electron_density_of_states_mass_mₑ": 3.2, "effective_density_of_conduction_states_at_300_K_per_cm3": 1.4e+20, "distance_to_the_next_conduction_band_of_its_spin_eV": 0.0, "hole_mass_mₑ": 5.6, "hole_masses_by_direction_mₑ": {"at 2° from a": 3.2, "at 2° from the normal to the ab plane": 8.7, "along b": 9.0}, "hole_density_of_states_mass_mₑ": 8.0, "effective_density_of_valence_states_at_300_K_per_cm3": 5.7e+20, "distance_to_the_next_valence_band_of_its_spin_eV": 0.0}, "structure": {"cell": {"a": 5.307, "b": 4.982, "c": 6.008, "beta": 119.97}, "sites": [["Ni", "2a", 0, 0, 0], ["C", "4e", 0.4548, 0.1221, 0.9101], ["O", "4e", 0.1972, 0.2078, 0.8197], ["O", "4e", 0.3572, 0.7196, 0.633]], "relaxed_in": "r²SCAN+U (U = 2.4 eV on Ni)", "starting_structure": "a calculated one from the Materials Project"}, "ground_state": {"method": "r²SCAN+U", "program": "dft", "energy_above_hull_meV_per_atom": 88, "magnetic_order": "antiferromagnetic"}, "notes_on_the_results": {"notes": ["The magnetic cell is twice as large as the crystal's primitive cell. That folds the bands, so the next band can be the same one, brought from another wavevector."], "on_the_method": {"known_error": "We have no test on magnets or on bands as narrow as its electrons' and holes', whose masses depend strongly on the functional and the U, and whose real carriers often hop as small polarons."}}, "run_times": {"this_property": ["r²SCAN+U single point with band energies, 6 runs (28 atoms, 144 k-points, spin-polarised): from 45 s (bands at 81 k-points) to 73 s (bands at 320 k-points) on 16 vCPUs, summing to 6.5 min.", "BoltzTraP2, band interpolation and Boltzmann transport (28 atoms, 20 bands, 389 irreducible k-points): 9 s on 4 vCPUs (Intel Xeon).", "Together these used 1.7 vCPU-hours."]}}